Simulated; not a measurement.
{"material": "Ru(0001) on LaOCl(001) (matlockite structure)", "family": "metal films on oxides and halides", "design": {"metal": "Ru(0001)", "substrate": "LaOCl(001)"}, "interface": "Ru(0001) on LaOCl(001) (matlockite structure)", "metal_structure": "hcp", "model": "A clean film on a clean face, at 0 K. It is strained to a common cell with at least six of its atoms to a layer, and never to a smaller one or a multiple of that, even where the two lattices match, so it usually meets the face at many different sites. The work of adhesion is the work to part them, or twice the metal's surface energy if that is less. The contact angle follows from it by the Young–Dupré equation.", "method": "r²SCAN+rVV10 with PAW at 450 eV, in the DFT code. The learned potential PET-MAD searched for the face's reconstruction and the film's placing, and DFT relaxed the lowest that it found, with the ceramic's lower half held and the film's outer layers rigid. There is no dipole correction. Each material's crystal and surface energy, and an insulator's band edges, were calculated once beforehand, and aren't among this design's timed runs.", "check_against_measurements": {"summary": "The work of adhesion was compared with published wetting, mostly read at second hand (Harding 1970, Ogino 1973, Li 1992, Gladkikh 2015, and others). Nearly all is of liquid drops, whose works were divided by 0.78, the median ratio of the liquids' measured tensions to the calculated surface energies. On 46 pairs, changes were 0.73 J/m² off, against 0.84 for predicting none, but changes of substrate alone were no better than predicting none, and Fe, Co and Ni on silica came out about 1 J/m² too low. So the least change is supported only for a change of metal. A single contact angle, fitted to all pairs, does better, at 0.60. Pairs that reacted in the laboratory were left out, though some are allowed here, such as Ti on MgO. The angle was not scored, and the height and the barrier are unchecked. Three pairs that were found later, on Y₂O₃ and BaTiO₃, were missed by 0.4 to 0.6 J/m², and leave those figures nearly as they are. Only 16 of the listed crystals were compared, so the rest are unchecked, as are films of Sb, Bi and compounds.", "properties": {"work of adhesion": {"bar": "missed, with an error in a change of 0.73 J/m² where at most 0.45 was allowed, and 73% of signs right where 80% were needed", "least_change_taken_as_resolved": "0.8 J/m²"}}, "failed": {"a work of adhesion's change between two substrates": "an error in a change of 0.68 J/m², against a bar of 0.45 and 0.60 for predicting no change"}}, "work_of_adhesion_J_per_m2": 0.7, "work_to_part_J_per_m2": 0.7, "work_to_part_before_sides_relax_J_per_m2": 0.77, "work_to_part_by_PET_MAD_J_per_m2": 0.32, "given_back_as_sides_relax_J_per_m2": {"film": 0.02, "ceramic": 0.05}, "contact_angle_degrees": 142, "metal_surface_energy_J_per_m2": 3.24, "ceramic_surface_energy_mean_of_both_faces_J_per_m2": 0.38, "first_layer_above_highest_ceramic_atom_angstrom": 2.32, "first_layer_to_nearest_ceramic_atom": {"Ru–Cl": {"least_angstrom": 2.47, "mean_angstrom": 2.9, "film_atoms": 16, "film_atoms_near_the_least": 8, "near_means_within_angstrom": 0.35}, "Ru–La": {"least_angstrom": 3.71, "mean_angstrom": 4.02, "film_atoms": 16, "film_atoms_near_the_least": 10, "near_means_within_angstrom": 0.35}, "Ru–O": {"least_angstrom": 4.87, "mean_angstrom": 5.01, "film_atoms": 16, "film_atoms_near_the_least": 16, "near_means_within_angstrom": 0.35}}, "in_the_top_angstrom_of_a_cell_of_the_bare_face": "1 Cl", "area_angstrom2": 100.9, "film_principal_strains": [0.049, -0.0444], "angle_as_laid_between_film_shortest_in_plane_bond_and_face_shortest_repeat_degrees": 5.7, "k_mesh": [3, 3, 1], "electron_barrier_with_HSE06_edges_eV": 1.83, "ceramic_HSE06_gap_on_its_mesh_eV": 5.64, "barrier_range_over_the_middle_atoms_eV": 0.14, "barrier_definition": "The bulk's HSE06 conduction edge, lined up on the electrostatic potential at the slab's middle atoms, less the slab's r²SCAN+rVV10 Fermi level. The range is the span of those atoms' line-ups. That span is between single sites of a thin, relaxed slab, and isn't the mean's error. In 173 test designs the innermost atoms alone moved the mean by at most about 0.25 eV.", "bulk_HSE06_and_r2SCAN_edges_seconds_on_16_CPUs": 13, "crystals": ["LaOCl is indexed in P4/nmm, with a = 4.102 Å, c = 6.897 Å, as DFT relaxed it. It started from the Crystallography Open Database's entry 2101549, which PET-MAD relaxed first."], "structure_relaxed_by_PET_MAD": {"cell_angstrom": [[4.102, 8.203, 0.0], [-8.203, 8.203, 0.0], [0.0, 0.0, 31.752]], "elements": ["Cl", "Cl", "Cl", "Cl", "Cl", "Cl", "La", "La", "La", "La", "La", "La", "O", "O", "O", "O", "O", "O", "O", "O", "O", "O", "O", "O", "La", "La", "La", "La", "La", "La", "Cl", "Cl", "Cl", "Cl", "Cl", "Cl", "Cl", "Cl", "Cl", "Cl", "Cl", "Cl", "La", "La", "La", "La", "La", "La", "O", "O", "O", "O", "O", "O", "O", "O", "O", "O", "O", "O", "La", "La", "La", "La", "La", "La", "Cl", "Cl", "Cl", "Cl", "Cl", "Cl", "Ru", "Ru", "Ru", "Ru", "Ru", "Ru", "Ru", "Ru", "Ru", "Ru", "Ru", "Ru", "Ru", "Ru", "Ru", "Ru", "Ru", "Ru", "Ru", "Ru", "Ru", "Ru", "Ru", "Ru", "Ru", "Ru", "Ru", "Ru", "Ru", "Ru", "Ru", "Ru", "Ru", "Ru", "Ru", "Ru", "Ru", "Ru", "Ru", "Ru", "Ru", "Ru", "Ru", "Ru", "Ru", "Ru", "Ru", "Ru", "Ru", "Ru", "Ru", "Ru", "Ru", "Ru", "Ru", "Ru", "Ru", "Ru", "Ru", "Ru", "Ru", "Ru", "Ru", "Ru"], "positions_angstrom": [[-2.052, 4.1, 5.5], [-2.052, 8.202, 5.5], [-2.052, 12.303, 5.5], [-6.153, 8.202, 5.5], [2.05, 4.1, 5.5], [2.05, 8.202, 5.5], [-4.103, 6.151, 6.896], [-4.103, 10.253, 6.896], [-4.103, 14.354, 6.896], [-0.002, 2.05, 6.896], [-0.002, 6.151, 6.896], [-0.002, 10.253, 6.896], [-0.002, 12.303, 8.108], [-4.103, 8.202, 8.108], [-4.103, 12.303, 8.108], [4.1, 8.202, 8.108], [-0.002, 4.1, 8.108], [-0.002, 8.202, 8.108], [-2.052, 6.151, 8.108], [-2.052, 10.253, 8.108], [-2.052, 14.354, 8.108], [-6.154, 10.253, 8.108], [2.049, 6.151, 8.108], [2.049, 10.253, 8.108], [-2.052, 4.1, 9.319], [-2.052, 8.202, 9.319], [-2.052, 12.303, 9.319], [-6.154, 8.202, 9.319], [2.049, 4.1, 9.319], [2.049, 8.202, 9.319], [-4.102, 6.152, 10.651], [-4.102, 10.254, 10.651], [-4.102, 14.355, 10.651], [-0.0, 2.051, 10.651], [0.0, 6.152, 10.651], [-0.0, 10.254, 10.651], [-2.052, 4.085, 12.514], [-2.044, 8.181, 12.505], [-2.051, 12.289, 12.502], [-6.168, 8.199, 12.503], [2.041, 4.099, 12.513], [2.049, 8.188, 12.515], [-4.107, 6.127, 13.824], [-4.105, 10.243, 13.818], [-4.112, 14.328, 13.835], [-0.011, 2.041, 13.852], [-0.002, 6.122, 13.852], [0.0, 10.228, 13.844], [0.002, 12.285, 15.088], [-4.103, 8.191, 15.031], [-4.105, 12.281, 15.092], [4.09, 8.175, 15.07], [-0.007, 4.09, 15.101], [0.007, 8.164, 15.065], [-2.065, 6.121, 15.085], [-2.058, 10.234, 15.049], [-2.058, 14.328, 15.033], [-6.144, 10.248, 15.062], [2.058, 6.121, 15.112], [2.047, 10.234, 15.09], [-2.069, 4.078, 16.307], [-2.065, 8.18, 16.26], [-2.05, 12.282, 16.275], [-6.155, 8.187, 16.246], [2.053, 4.073, 16.309], [2.05, 8.177, 16.296], [-4.232, 6.255, 17.518], [-4.057, 10.167, 17.61], [-3.974, 14.322, 17.61], [0.048, 2.03, 17.467], [-0.04, 6.145, 17.585], [-0.064, 10.156, 17.467], [4.012, 15.482, 19.869], [1.948, 11.39, 19.914], [-0.322, 9.864, 19.852], [1.675, 13.918, 19.917], [-0.586, 12.412, 19.922], [1.163, 19.06, 19.857], [1.469, 16.488, 19.922], [-0.824, 14.972, 19.849], [-3.18, 13.426, 19.861], [-1.109, 17.562, 19.866], [-3.401, 16.0, 19.886], [-1.631, 22.67, 19.904], [-1.402, 20.115, 19.936], [-3.717, 18.555, 19.854], [2.205, 8.815, 19.917], [4.316, 12.929, 19.865], [0.626, 8.65, 21.944], [2.723, 12.756, 21.959], [0.394, 11.207, 21.973], [2.463, 15.32, 21.968], [0.132, 13.784, 21.975], [-2.186, 12.233, 21.928], [2.204, 17.892, 21.945], [-0.141, 16.342, 21.955], [-2.413, 14.801, 21.936], [-0.357, 18.903, 21.981], [-2.676, 17.368, 21.916], [-4.975, 15.835, 21.98], [-0.61, 21.475, 21.979], [-2.968, 19.924, 21.944], [2.979, 10.194, 21.983], [5.02, 14.296, 21.944], [4.044, 15.487, 24.124], [1.994, 11.386, 24.124], [-0.314, 9.848, 24.124], [1.737, 13.949, 24.124], [-0.57, 12.411, 24.124], [1.224, 19.076, 24.124], [1.481, 16.512, 24.124], [-0.826, 14.974, 24.124], [-3.133, 13.436, 24.124], [-1.083, 17.538, 24.124], [-3.39, 16.0, 24.124], [-1.595, 22.665, 24.124], [-1.339, 20.101, 24.124], [-3.646, 18.563, 24.124], [2.25, 8.822, 24.124], [4.301, 12.924, 24.124], [0.626, 8.651, 26.252], [2.677, 12.753, 26.252], [0.37, 11.215, 26.252], [2.421, 15.316, 26.252], [0.114, 13.778, 26.252], [-2.194, 12.24, 26.252], [2.164, 17.88, 26.252], [-0.143, 16.342, 26.252], [-2.45, 14.804, 26.252], [-0.399, 18.905, 26.252], [-2.706, 17.367, 26.252], [-5.013, 15.829, 26.252], [-0.656, 21.468, 26.252], [-2.963, 19.93, 26.252], [2.933, 10.189, 26.252], [4.984, 14.291, 26.252]]}, "structure_relaxed_by_DFT": {"cell_angstrom": [[4.102, 8.203, 0.0], [-8.203, 8.203, 0.0], [0.0, 0.0, 31.752]], "elements": ["Cl", "Cl", "Cl", "Cl", "Cl", "Cl", "La", "La", "La", "La", "La", "La", "O", "O", "O", "O", "O", "O", "O", "O", "O", "O", "O", "O", "La", "La", "La", "La", "La", "La", "Cl", "Cl", "Cl", "Cl", "Cl", "Cl", "Cl", "Cl", "Cl", "Cl", "Cl", "Cl", "La", "La", "La", "La", "La", "La", "O", "O", "O", "O", "O", "O", "O", "O", "O", "O", "O", "O", "La", "La", "La", "La", "La", "La", "Cl", "Cl", "Cl", "Cl", "Cl", "Cl", "Ru", "Ru", "Ru", "Ru", "Ru", "Ru", "Ru", "Ru", "Ru", "Ru", "Ru", "Ru", "Ru", "Ru", "Ru", "Ru", "Ru", "Ru", "Ru", "Ru", "Ru", "Ru", "Ru", "Ru", "Ru", "Ru", "Ru", "Ru", "Ru", "Ru", "Ru", "Ru", "Ru", "Ru", "Ru", "Ru", "Ru", "Ru", "Ru", "Ru", "Ru", "Ru", "Ru", "Ru", "Ru", "Ru", "Ru", "Ru", "Ru", "Ru", "Ru", "Ru", "Ru", "Ru", "Ru", "Ru", "Ru", "Ru", "Ru", "Ru", "Ru", "Ru", "Ru", "Ru"], "positions_angstrom": [[-2.052, 4.1, 5.5], [-2.052, 8.202, 5.5], [-2.052, 12.303, 5.5], [-6.153, 8.202, 5.5], [2.05, 4.1, 5.5], [2.05, 8.202, 5.5], [-4.103, 6.151, 6.896], [-4.103, 10.253, 6.896], [-4.103, 14.354, 6.896], [-0.002, 2.05, 6.896], [-0.002, 6.151, 6.896], [-0.002, 10.253, 6.896], [-0.002, 12.303, 8.108], [-4.103, 8.202, 8.108], [-4.103, 12.303, 8.108], [4.1, 8.202, 8.108], [-0.002, 4.1, 8.108], [-0.002, 8.202, 8.108], [-2.052, 6.151, 8.108], [-2.052, 10.253, 8.108], [-2.052, 14.354, 8.108], [-6.154, 10.253, 8.108], [2.049, 6.151, 8.108], [2.049, 10.253, 8.108], [-2.052, 4.1, 9.319], [-2.052, 8.202, 9.319], [-2.052, 12.303, 9.319], [-6.154, 8.202, 9.319], [2.049, 4.1, 9.319], [2.049, 8.202, 9.319], [-4.102, 6.152, 10.651], [-4.102, 10.254, 10.651], [-4.102, 14.355, 10.651], [0.0, 2.051, 10.651], [0.0, 6.152, 10.651], [0.0, 10.254, 10.651], [-2.045, 4.095, 12.48], [-2.043, 8.19, 12.471], [-2.05, 12.301, 12.469], [-6.159, 8.207, 12.471], [2.047, 4.108, 12.479], [2.053, 8.198, 12.481], [-4.098, 6.146, 13.788], [-4.099, 10.252, 13.778], [-4.107, 14.353, 13.798], [0.001, 2.049, 13.81], [0.004, 6.145, 13.813], [0.003, 10.242, 13.797], [0.002, 12.299, 15.016], [-4.098, 8.204, 14.999], [-4.103, 12.3, 15.03], [4.099, 8.194, 15.024], [0.002, 4.105, 15.033], [0.005, 8.186, 15.019], [-2.06, 6.14, 15.032], [-2.058, 10.245, 14.986], [-2.053, 14.351, 14.985], [-6.134, 10.257, 15.009], [2.062, 6.148, 15.058], [2.051, 10.247, 15.03], [-2.057, 4.091, 16.246], [-2.054, 8.197, 16.228], [-2.051, 12.295, 16.211], [-6.141, 8.2, 16.211], [2.058, 4.093, 16.25], [2.05, 8.203, 16.259], [-4.205, 6.189, 17.486], [-4.037, 10.218, 17.555], [-3.971, 14.35, 17.566], [0.061, 2.044, 17.41], [-0.025, 6.149, 17.523], [-0.083, 10.224, 17.416], [4.022, 15.48, 19.865], [1.962, 11.384, 19.911], [-0.322, 9.851, 19.855], [1.676, 13.918, 19.911], [-0.567, 12.407, 19.914], [1.16, 19.06, 19.859], [1.49, 16.485, 19.922], [-0.813, 14.978, 19.855], [-3.176, 13.422, 19.869], [-1.108, 17.556, 19.875], [-3.403, 15.998, 19.893], [-1.613, 22.666, 19.91], [-1.407, 20.109, 19.916], [-3.708, 18.556, 19.854], [2.212, 8.811, 19.913], [4.312, 12.924, 19.883], [0.651, 8.646, 21.921], [2.711, 12.749, 21.945], [0.41, 11.213, 21.941], [2.446, 15.322, 21.956], [0.142, 13.778, 21.945], [-2.172, 12.234, 21.912], [2.187, 17.878, 21.934], [-0.118, 16.345, 21.94], [-2.418, 14.799, 21.917], [-0.362, 18.908, 21.968], [-2.677, 17.36, 21.899], [-4.976, 15.838, 21.967], [-0.622, 21.46, 21.957], [-2.939, 19.925, 21.921], [2.957, 10.186, 21.973], [5.022, 14.293, 21.92], [4.036, 15.486, 24.067], [1.985, 11.385, 24.067], [-0.322, 9.847, 24.067], [1.729, 13.948, 24.067], [-0.578, 12.41, 24.067], [1.216, 19.075, 24.067], [1.472, 16.512, 24.067], [-0.835, 14.974, 24.067], [-3.142, 13.436, 24.067], [-1.091, 17.537, 24.067], [-3.398, 15.999, 24.067], [-1.604, 22.664, 24.067], [-1.347, 20.1, 24.067], [-3.654, 18.562, 24.067], [2.241, 8.821, 24.067], [4.292, 12.923, 24.067], [0.618, 8.65, 26.195], [2.669, 12.752, 26.195], [0.362, 11.214, 26.195], [2.412, 15.315, 26.195], [0.105, 13.777, 26.195], [-2.202, 12.239, 26.195], [2.156, 17.879, 26.195], [-0.151, 16.341, 26.195], [-2.458, 14.803, 26.195], [-0.408, 18.904, 26.195], [-2.715, 17.366, 26.195], [-5.022, 15.828, 26.195], [-0.664, 21.468, 26.195], [-2.971, 19.93, 26.195], [2.925, 10.188, 26.195], [4.976, 14.29, 26.195]]}, "run_times": ["search of a film's placings with PET-MAD (136 atoms): 64 s on 16 vCPUs (AMD EPYC).", "r²SCAN+rVV10 relaxation of a slab, 5 runs (64 to 136 atoms): 30 to 415 s each on 16 vCPUs (AMD EPYC, Intel Xeon).", "r²SCAN+rVV10 levels of a slab (136 atoms): 163 s on 16 vCPUs (Intel Xeon)."]}